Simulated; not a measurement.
{"formula": "Na6Nb8O15(PO4)5", "space_group": "R32", "property": "a calculation that gave no result", "of": {"calculation": "magnetocrystalline anisotropy", "settings": {"functional": "r2SCAN", "self-consistent": false}}, "method": {"name": "magnetocrystalline anisotropy, for the crystal as relaxed in r²SCAN", "program": "dft"}, "notes": ["The remaining notes are on the crystal's structure and ground state.", "r²SCAN can choose the wrong magnetic order, or give one to a crystal that really has none."], "caution": "The crystal's structure or ground state is in some doubt; see the notes after the results.", "structure": {"cell": {"a": 8.933, "c": 30.089}, "sites": [["Na", "9d", 0.7853, 0, 0], ["Na", "9e", 0.5748, 0, 0.5], ["Nb", "6c", 0, 0, 0.2634], ["Nb", "18f", 0.01, 0.243, 0.5633], ["P", "6c", 0, 0, 0.0955], ["P", "9d", 0.4393, 0, 0], ["O", "6c", 0, 0, 0.0457], ["O", "9e", 0.2335, 0, 0.5], ["O", "18f", 0.015, 0.8307, 0.4309], ["O", "18f", 0.0228, 0.1949, 0.7676], ["O", "18f", 0.0387, 0.2903, 0.6315], ["O", "18f", 0.059, 0.859, 0.3105], ["O", "18f", 0.076, 0.183, 0.1156]], "relaxed_in": "r²SCAN", "starting_structure": "a measured one from the Crystallography Open Database"}, "ground_state": {"method": "r²SCAN", "program": "dft", "energy_above_hull_meV_per_atom": 0, "magnetic_order": "ferromagnetic", "kind_of_order_is_decided_in_this_method": false}, "notes_on_the_results": {"notes": ["The anisotropy is not settled, since in r²SCAN the moments shrink to 0.08 μB or less, from 0.08 in the ground state.", "The remaining notes are on the crystal's structure and ground state.", "In r²SCAN, a gap as narrow as this crystal's is often half the real one, or less."]}, "run_times": {"this_calculation": ["r²SCAN single point with force-theorem magnetic anisotropy, stopped by an error (54 atoms, 108 k-points, spin-polarised): 12 min on 16 vCPUs (AMD EPYC).", "r²SCAN single point (54 atoms, 108 k-points, spin-polarised): 3.1 min on 16 vCPUs (AMD EPYC).", "Together these used 4.0 vCPU-hours."]}}